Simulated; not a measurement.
{"formula": "TaNb4Ga3", "space_group": "I4/mcm", "property": "electric field gradients and quadrupole couplings", "method": {"name": "r²SCAN", "program": "dft", "known_error": "In our tests on 74 crystals, 83 quadrupole couplings of various elements lay typically 10% from the measured ones, and within 25% four times in five, though small ones can be far off."}, "notes": ["The gradients are for atoms at rest. Vzz is the tensor's principal value of largest size. A coupling is the size of eQVzz/h, for the isotope's tabulated quadrupole moment Q (Stone, IAEA, INDC(NDS)-0833, 2021). A site's number counts its element's sites in the structure's order.", "Spin–orbit coupling is left out, which can move the gradients at and beside Ta. In our tests it moved some heavy elements' by next to nothing, and Bi's in Bi₂Se₃ by over half."], "caution": "Some of these results are doubtful; see the notes after them.", "structure": {"cell": {"a": 10.273, "c": 5.099}, "sites": [["Ta", "4b", 0, 0.5, 0.25], ["Nb", "16k", 0.0763, 0.2218, 0], ["Ga", "4a", 0, 0, 0.25], ["Ga", "8h", 0.1646, 0.6646, 0]], "relaxed_in": "r²SCAN", "starting_structure": "a calculated one from the Alexandria database"}, "values": {"sites": {"Ta": {"Vzz_1e21_V_per_m2": 12.0, "asymmetry": 0.0, "isotope": "181Ta", "quadrupole_coupling_size_MHz": 917, "highest_NQR_line_MHz": 197}, "Nb": {"Vzz_1e21_V_per_m2": -1.55, "asymmetry": 0.66, "isotope": "93Nb", "quadrupole_coupling_size_MHz": 12.0, "highest_NQR_line_MHz": 1.93}, "Ga1": {"Vzz_1e21_V_per_m2": 4.07, "asymmetry": 0.0, "Vzz_axis": "along c (towards a neighbouring Ga)", "isotope": "69Ga", "quadrupole_coupling_size_MHz": 16.8, "highest_NQR_line_MHz": 8.41}, "Ga2": {"Vzz_1e21_V_per_m2": 4.73, "asymmetry": 0.27, "Vzz_axis": "along c", "isotope": "69Ga", "quadrupole_coupling_size_MHz": 19.5, "highest_NQR_line_MHz": 9.89}}}, "ground_state": {"method": "r²SCAN", "program": "dft", "energy_above_hull_meV_per_atom": 24, "magnetic_order": "none"}, "notes_on_the_results": {"notes": ["By Löwdin's projections, Ga1's p orbital along the axis of Vzz holds 0.73 electrons, and the two across it 0.87 each on average; Ga2's p orbital along the axis of Vzz holds 0.82 electrons, and the two across it 0.87 each on average. These counts move charge from anions to cations, so they compare only between sites with like neighbours, and to about 0.03 electron. In our tests an imbalance of under 0.2 electron followed the gradient poorly.", "At Ta and Nb, a coarser mesh of k-points may change the gradient by up to a quarter, or by 0.04 × 10²¹ V/m² where it is small."]}, "run_times": {"this_property": ["r²SCAN single point with electric field gradients (16 atoms, 1,029 k-points): 19 s on 16 vCPUs (AMD EPYC).", "r²SCAN single point with electric field gradients (16 atoms, 320 k-points): 28 s on 4 vCPUs (AMD EPYC).", "r²SCAN single point (16 atoms, 320 k-points): 40 s on 4 vCPUs (AMD EPYC).", "Together these used 9.6 vCPU-minutes."]}}